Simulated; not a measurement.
{"formula": "NaY(CO3)F2", "space_group": "Pnma", "property": "phonon spectrum", "method": {"name": "harmonic phonons by finite displacements in r²SCAN", "program": "The DFT code for the forces and phonopy 4.13 for the interpolation, with our own scripts for the force constants and sums", "known_error": "In our tests of r²SCAN on insulators without moments, the highest optical frequency at Γ, without any longitudinal shift, was typically 1.3% from the measured one (91 crystals) and the entropy at 298 K 1.2% (62), with nine in ten within about 6 and 4%, but one soft polar mode was 30% too low."}, "notes": ["The force constants are from frozen waves at 8 distinct wavevectors, on a superlattice that is at least 12 Å across.", "The LO–TO splitting is from Born charges and ε∞ found by perturbation theory with r²SCAN.", "The optical frequencies at Γ are without the shift of the longitudinal modes.", "The sums over the modes are given whether or not the crystal survives to each temperature, and leave out anharmonicity and thermal expansion.", "An instability between the calculated wavevectors could be missed, as could a weak one to a uniform strain.", "The Debye temperature is that of a Debye spectrum with the same mean frequency, and can lie far from the usual one, which rests on the sound waves.", "The dispersion's lines are in the reciprocal axes of the conventional cell, and run from Γ up to the wave that doubles the primitive cell. A point with * is interpolated, which is least sure for the lowest branches, and can make a real mode imaginary. At ζ = 0 the longitudinal modes have their shift for that direction. Only the lowest and the highest modes are listed, and … stands for the rest.", "Wavevectors q are in the reciprocal axes of the conventional cell.", "The remaining notes are on the crystal's structure and ground state.", "The gap in r²SCAN is typically 20 to 30% too narrow, by our tests."], "values": {"has_imaginary_modes": false, "highest_frequency_cm-1": 1653, "optical_frequencies_at_gamma_cm-1": [43, 66, 69, 84, 87, 89, 90, 102, 106, 108, 108, 114, 122, 128, 128, 134, 135, 139, 139, 143, 148, 164, 164, 167, 172, 180, 184, 198, 200, 203, 210, 211, 216, 221, 225, 231, 231, 232, 241, 248, 250, 251, 260, 262, 262, 264, 265, 266, 268, 283, 289, 290, 291, 296, 297, 300, 300, 307, 310, 323, 325, 330, 332, 356, 361, 424, 426, 431, 450, 680, 681, 692, 692, 769, 769, 777, 780, 823, 823, 837, 838, 1119, 1120, 1121, 1121, 1430, 1431, 1442, 1459, 1514, 1533, 1546, 1561], "highest_longitudinal_frequency_at_gamma_cm-1": 1653, "frequencies_at_zone_boundary_cm-1": {"q = (1/2, 0, 1/2)": [41, 41, 54, 54, 72, 72, 104, 104, 110, 110, 115, 115, 118, 118, 141, 141, 141, 141, 143, 143, 151, 151, 155, 155, 171, 171, 174, 174, 190, 190, 201, 201, 204, 204, 213, 213, 231, 231, 232, 232, 243, 243, 258, 258, 261, 261, 263, 263, 264, 264, 265, 265, 273, 273, 289, 289, 302, 302, 302, 302, 331, 331, 333, 333, 359, 359, 362, 362, 423, 423, 440, 440, 686, 686, 687, 687, 764, 764, 765, 765, 823, 823, 837, 837, 1120, 1120, 1123, 1123, 1433, 1433, 1438, 1438, 1541, 1541, 1626, 1626], "q = (1/2, 0, 0)": [42, 42, 58, 58, 70, 70, 88, 88, 107, 107, 117, 117, 118, 118, 128, 128, 141, 141, 154, 154, 157, 157, 162, 162, 168, 168, 175, 175, 192, 192, 196, 196, 205, 205, 208, 208, 229, 229, 239, 239, 250, 250, 256, 256, 257, 257, 263, 263, 265, 265, 269, 269, 279, 279, 289, 289, 301, 301, 320, 320, 326, 326, 331, 331, 342, 342, 359, 359, 424, 424, 440, 440, 685, 685, 686, 686, 764, 764, 767, 767, 823, 823, 837, 837, 1120, 1120, 1123, 1123, 1429, 1429, 1442, 1442, 1541, 1541, 1628, 1628], "q = (0, 0, 1/2)": [43, 43, 56, 56, 57, 57, 90, 90, 91, 91, 104, 104, 114, 114, 117, 117, 129, 129, 141, 141, 142, 142, 148, 148, 157, 157, 170, 170, 173, 173, 179, 179, 209, 209, 210, 210, 228, 228, 230, 230, 242, 242, 245, 245, 254, 254, 259, 259, 266, 266, 274, 274, 288, 288, 291, 291, 296, 296, 303, 303, 314, 314, 331, 331, 359, 359, 372, 372, 424, 424, 443, 443, 681, 681, 692, 692, 769, 769, 779, 779, 823, 823, 838, 838, 1120, 1120, 1121, 1121, 1433, 1433, 1484, 1484, 1527, 1527, 1553, 1553], "q = (0, 1/2, 0)": [43, 43, 54, 54, 81, 81, 95, 95, 102, 102, 104, 104, 118, 118, 122, 122, 125, 125, 139, 139, 159, 159, 163, 163, 163, 163, 168, 168, 179, 179, 199, 199, 208, 208, 215, 215, 217, 217, 220, 220, 236, 236, 251, 251, 252, 252, 256, 256, 261, 261, 275, 275, 277, 277, 287, 287, 293, 293, 300, 300, 306, 306, 314, 314, 380, 380, 387, 387, 418, 418, 465, 465, 680, 680, 692, 692, 769, 769, 779, 779, 832, 832, 835, 835, 1120, 1120, 1120, 1120, 1436, 1436, 1443, 1443, 1529, 1529, 1545, 1545], "q = (0, 1/2, 1/2)": [60, 60, 70, 70, 87, 87, 94, 94, 104, 104, 105, 105, 121, 121, 126, 126, 132, 132, 142, 142, 144, 144, 153, 153, 162, 162, 165, 165, 178, 178, 198, 198, 198, 198, 208, 208, 211, 211, 232, 232, 239, 239, 243, 243, 255, 255, 258, 258, 270, 270, 271, 271, 278, 278, 285, 285, 296, 296, 299, 299, 303, 303, 325, 325, 375, 375, 392, 392, 434, 434, 443, 443, 681, 681, 692, 692, 769, 769, 778, 778, 832, 832, 832, 832, 1119, 1119, 1120, 1120, 1439, 1439, 1452, 1452, 1531, 1531, 1542, 1542], "q = (1/2, 1/2, 1/2)": [78, 78, 78, 78, 108, 108, 108, 108, 120, 120, 120, 120, 123, 123, 123, 123, 142, 142, 142, 142, 154, 154, 154, 154, 182, 182, 182, 182, 198, 198, 198, 198, 210, 210, 210, 210, 216, 216, 216, 216, 242, 242, 242, 242, 258, 258, 258, 258, 269, 269, 269, 269, 286, 286, 286, 286, 297, 297, 297, 297, 323, 323, 323, 323, 384, 384, 384, 384, 428, 428, 428, 428, 686, 686, 686, 686, 764, 764, 764, 764, 832, 832, 832, 832, 1121, 1121, 1121, 1121, 1434, 1434, 1434, 1434, 1576, 1576, 1576, 1576], "q = (1/2, 1/2, 0)": [79, 79, 79, 79, 91, 91, 91, 91, 120, 120, 120, 120, 134, 134, 134, 134, 142, 142, 142, 142, 155, 155, 155, 155, 184, 184, 184, 184, 194, 194, 194, 194, 204, 204, 204, 204, 220, 220, 220, 220, 246, 246, 246, 246, 258, 258, 258, 258, 272, 272, 272, 272, 286, 286, 286, 286, 304, 304, 304, 304, 312, 312, 312, 312, 384, 384, 384, 384, 429, 429, 429, 429, 686, 686, 686, 686, 765, 765, 765, 765, 832, 832, 832, 832, 1121, 1121, 1121, 1121, 1435, 1435, 1435, 1435, 1575, 1575, 1575, 1575]}, "dispersion_cm-1": {"(ζ, 0, 0)": {"ζ = 0": [0, 0, 0, 43, 66, 69, 84, 87, 89, 90, 102, 106, 108, 108, 114, 122, 128, "…", 1464, 1514, 1533, 1561, 1653], "ζ = 1/4*": [21, 41, 43, 63, 74, 77, 89, 95, 103, 104, 107, 115, 117, 122, 125, "…", 1455, 1527, 1538, 1589, 1649], "ζ = 1/2": [42, 42, 58, 58, 70, 70, 88, 88, 107, 107, 117, 117, 118, 118, 128, 128, 141, 141, 154, 154, 157, 157, 162, 162, 168, 168, 175, 175, 192, 192, "…", 1123, 1123, 1429, 1429, 1442, 1442, 1541, 1541, 1628, 1628]}, "(0, ζ, 0)": {"ζ = 0": [0, 0, 0, 43, 66, 69, 84, 87, 89, 90, 102, 106, 108, 114, 119, 122, 128, "…", 1459, 1514, 1533, 1546, 1561], "ζ = 1/4*": [20, 28, 61, 63, 68, 70, 85, 90, 93, 95, 107, 110, 117, 117, 119, "…", 1454, 1518, 1536, 1541, 1556], "ζ = 1/2": [43, 43, 54, 54, 81, 81, 95, 95, 102, 102, 104, 104, 119, 119, 122, 122, 125, 125, 139, 139, 159, 159, 163, 163, 163, 163, 168, 168, 179, 179, "…", 1120, 1120, 1436, 1436, 1443, 1443, 1529, 1529, 1545, 1545]}, "(0, 0, ζ)": {"ζ = 0": [0, 0, 0, 43, 66, 69, 84, 87, 89, 90, 102, 106, 108, 108, 114, 122, 128, "…", 1507, 1514, 1533, 1546, 1561], "ζ = 1/4*": [21, 29, 47, 57, 62, 70, 73, 83, 86, 99, 101, 108, 110, 114, 116, "…", 1498, 1520, 1531, 1548, 1559], "ζ = 1/2": [43, 43, 56, 56, 57, 57, 90, 90, 91, 91, 104, 104, 114, 114, 117, 117, 129, 129, 141, 141, 142, 142, 148, 148, 157, 157, 170, 170, 173, 173, "…", 1121, 1121, 1433, 1433, 1484, 1484, 1527, 1527, 1553, 1553]}}, "density_of_states": {"bin_width_cm-1": 100, "percent_of_modes": [8, 25, 27, 10, 4, 0, 4, 4, 4, 0, 0, 4, 0, 0, 4, 4, 1]}, "mean_frequency_cm-1": 432, "mean_frequency_by_element_cm-1": {"Na": 185, "Y": 198, "C": 1018, "O": 497, "F": 280}, "debye_temperature_of_the_mean_frequency_K": 828, "widest_gap_cm-1": 306, "branch_groups": [{"branches": 72, "range_cm-1": [0, 466], "kinetic_energy_percent": {"F": 33, "O": 30, "Na": 17, "Y": 17}}, {"branches": 4, "range_cm-1": [680, 694], "kinetic_energy_percent": {"O": 93}}, {"branches": 4, "range_cm-1": [763, 780], "kinetic_energy_percent": {"O": 91}}, {"branches": 4, "range_cm-1": [823, 838], "kinetic_energy_percent": {"C": 79, "O": 21}}, {"branches": 4, "range_cm-1": [1119, 1123], "kinetic_energy_percent": {"O": 99}}, {"branches": 4, "range_cm-1": [1429, 1507], "kinetic_energy_percent": {"C": 71, "O": 29}}, {"branches": 4, "range_cm-1": [1514, 1653], "kinetic_energy_percent": {"C": 72, "O": 28}}], "zero_point_energy_meV_per_atom": 80.3, "vibrational_free_energy_meV_per_atom": {"50 K": 80, "100 K": 78, "200 K": 67, "298 K": 49, "600 K": -41, "1000 K": -214}, "vibrational_entropy_J_per_K_mol_atoms": {"50 K": 1.6, "100 K": 5.9, "200 K": 14.5, "298 K": 21.3, "600 K": 35.4, "1000 K": 47.1}, "isochoric_heat_capacity_J_per_K_mol_atoms": {"50 K": 3.5, "100 K": 9.3, "200 K": 15.4, "298 K": 18.2, "600 K": 21.9, "1000 K": 23.6}, "isochoric_specific_heat_at_298_K_J_per_g_K": 0.692, "mean_on_site_force_constant_N_per_m": {"Na": 53, "Y": 259, "C": 921, "O": 404, "F": 99}, "rms_displacement_along_one_axis_at_298_K_Å": {"Na": 0.13, "Y": 0.075, "C": 0.096, "O": 0.133, "F": 0.108}, "rms_displacement_along_one_axis_at_0_K_Å": {"Na": 0.069, "Y": 0.036, "C": 0.054, "O": 0.069, "F": 0.063}, "rms_displacement_by_axis_at_298_K_Å": {"Na": {"a": 0.112, "b": 0.17, "c": 0.098}, "Y": {"a": 0.07, "b": 0.08, "c": 0.075}, "C": {"a": 0.074, "b": 0.125, "c": 0.083}, "O": {"a": 0.085, "b": 0.193, "c": 0.093}, "F": {"a": 0.13, "b": 0.09, "c": 0.1}}}, "structure": {"cell": {"a": 6.309, "b": 6.955, "c": 9.157}, "sites": [["Na", "4c", 0.1699, 0.25, 0.2178], ["Y", "4c", 0.0113, 0.25, 0.5773], ["C", "4c", 0.4579, 0.25, 0.5585], ["O", "4c", 0.1571, 0.25, 0.9567], ["O", "4c", 0.3346, 0.25, 0.447], ["O", "4c", 0.3672, 0.25, 0.6858], ["F", "8d", 0.0437, 0.5605, 0.6307]], "relaxed_in": "r²SCAN", "starting_structure": "a measured one from the Crystallography Open Database"}, "ground_state": {"method": "r²SCAN", "program": "dft", "energy_above_hull_meV_per_atom": 0, "magnetic_order": "none"}, "notes_on_the_results": {"notes": ["The zone's boundary is listed only where a wave doubles the cell. The softest mode there has 43% of its kinetic energy on Y, 32% on O and 17% on F, and moves the atoms mostly along b. O moves furthest."]}, "run_times": {"this_property": ["r²SCAN single point (32 atoms, 32 k-points): 15 s on 4 vCPUs (AMD EPYC).", "r²SCAN single point, 125 runs: from 8 s (32 atoms, 32 k-points) to 41 s (64 atoms, 16 k-points) on 16 vCPUs, summing to 45 min.", "r²SCAN DFPT permittivity and Born charges with their ground state (32 atoms, 24 k-points, further k-points of its own for the field's response): 16 s on 16 vCPUs (AMD EPYC).", "phonopy, phonon spectrum and thermal properties from given force constants (32 atoms): 8 s on 4 vCPUs (AMD EPYC).", "phonopy, phonon density of states from given force constants (32 atoms): 4 s on 4 vCPUs (AMD EPYC).", "phonopy, phonon dispersion from given force constants (32 atoms): 3 s on 4 vCPUs (AMD EPYC).", "Together these used 12 vCPU-hours."]}}